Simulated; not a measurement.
{"formula": "Ni4Pt4Cu", "space_group": "I4/mmm", "property": "optical response and colour of a metal", "method": {"name": "r²SCAN", "program": "dft", "known_error": "In our tests on 21 metals, its reflectance near 633 nm missed the measured one by 4 percentage points in the median, but by 19 to 28 in copper, TiN and AuAl₂, and in an earlier test by 38 in VN."}, "notes": ["The spectrum is that of independent particles, without local fields or spin–orbit coupling. The free electrons' damping isn't calculated, but taken as 0.1 eV. The transitions between bands are smeared by 0.1 eV, and their lifetimes, which would smooth peaks and dips, are left out.", "A reflectance is a flat surface's at normal incidence, and the colour is that of its mirror reflection in daylight. They and ε are means over polarisations. The film is free-standing and has that mean ε, and the sunlight is AM1.5G. The sphere is far smaller than the wavelength, and a value for a range is a mean over photon energy.", "These are the figures of the magnetic order that is given, and can change much with that order. The plasma energy and colour can be far off if the moments are false.", "The lowest plasmon is taken as the first energy at which ε₁ rises through zero with an ε₂ under 2, or under 5 if that zero is sharp.", "The remaining notes are on the crystal's structure and ground state.", "r²SCAN can give a metal moments that are too large, or that the real one lacks, and can choose the wrong order."], "structure": {"cell": {"a": 7.97, "c": 3.706}, "sites": [["Ni", "8i", 0.3433, 0, 0], ["Pt", "8h", 0.3323, 0.3323, 0], ["Cu", "2a", 0, 0, 0]], "relaxed_in": "r²SCAN", "starting_structure": "a calculated one from the Alexandria database"}, "values": {"unscreened_plasma_energy_of_free_electrons_eV": 5.35, "least_unscreened_plasma_energy_over_polarisations_eV": 5.08, "polarisation_of_plasmon_and_onset": "none, as they are those of the mean ε", "lowest_plasmon_eV": null, "interband_onset_eV": null, "reflectance_percent": {"450 nm": 60, "550 nm": 67, "633 nm": 70, "650 nm": 70}, "permittivity_at_633_nm": {"ε1": -15, "ε2": 22}, "interband_ε2": {"0.5 eV": 126, "0.75 eV": 60, "1 eV": 44, "1.25 eV": 38, "1.5 eV": 32, "2 eV": 21, "3 eV": 12, "5 eV": 5.1}, "plasmonic_quality_−ε1/ε2_at_633_nm": 0.68, "colour_CIELAB": {"L*": 85, "a*": 1, "b*": 5, "C*": 5}, "sunlight_absorbed_by_an_opaque_piece_percent": 28, "daylight_through_a_10_nm_film_percent": 21, "width_of_hyperbolic_range_eV": 0.0, "absorption_of_a_small_sphere_in_water_um2_per_um3": {"400 to 700 nm": 15, "700 to 1350 nm": 3.3}, "mean_interband_ε2_from_800_to_2500_nm": 52}, "ground_state": {"method": "r²SCAN", "program": "dft", "energy_above_hull_meV_per_atom": 79, "magnetic_order": "ferromagnetic"}, "notes_on_the_results": {"notes": ["The free electrons' plasma energy is 5.35 eV (5.5 across c and 5.1 along c). The mean ε₁ first rises through zero at 7.76 eV, but with an ε₂ of 3.8 that is too damped to count as a plasmon. With such a loss a zero counts only if its width is under a fifth of its energy, and this one's width is more than that energy. The mean ε has no plasmon up to 24 eV.", "The mean ε₂ of the transitions between bands is already over 1 at 0.3 eV, the lowest energy that is looked at, so no onset is given.", "The absorption of a small sphere of it in water has no strong, clear peak between 0.5 and 5 eV, but rises to 95 μm² per μm³ by 5 eV. The sphere's plasmon needs ε₁ near −3.5 and a small ε₂.", "From 7.43 eV to 7.88 eV, ε₁ is negative for one polarisation and positive for another, and that is the widest of several such stretches. But to count as hyperbolic it has to be larger in size than ε₂ in both, and no such range is 0.05 eV wide. Within that stretch it comes nearest at 7.56 eV, where ε is −0.10 + 3.8i across c and 0.10 + 3.9i along c."]}, "run_times": {"this_property": ["r²SCAN single point with independent-particle optics (9 atoms, 1,296 k-points, 324-point k-mesh for the optics, 164 bands, k·p interpolation between the k-points, spin-polarised): 61 s on 16 vCPUs (AMD EPYC)."]}}